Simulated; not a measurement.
{"formula": "Ba6PuO8", "space_group": "Fm-3m", "property": "orbital make-up of the electronic states", "method": {"name": "r²SCAN+U (U = 1 eV on Pu), with Löwdin's projections of the states", "program": "dft", "known_error": "We haven't tested it with a U on an f shell, and without a U another choice of orbitals often changes a share by 10 to 60% of itself, and typically moves a centre by 0.1 eV, or by 0.3 for an early metal's d and 0.7 for a metal's p."}, "notes": ["The DFT code projects the states on free atoms' orbitals, made orthogonal by Löwdin's method, and our own script averages over energy, so counts and shares are approximate.", "A shell's centre is the mean energy of the middle 80% of its filled states, over all its element's atoms, and its marks are the means around their 10% and 90% points. Its count includes its share of the bonds, so a formally empty shell has one too.", "What a shell has below the lowest energy that is counted, as in the 2s bands of N, O and F, is left out, so its count can be short.", "Energies are from the valence-band top, and states are counted down to −12 eV, or −17 for Ba 5p. A shell may have gaps between its marks, so its centre is a mean and needn't be a level. Weight in a distant band can pull a mark far out, and the centre too.", "The U lowers the filled states of the shell that it acts on and raises the empty ones, so these figures depend on its size.", "In reality the 5f states of Pu are much changed by spin–orbit coupling and by correlation, which are left out, so their figures are only a rough guide.", "The shares of the highest filled and the lowest empty state are means over any states that are degenerate with them. Those within 0.3 eV can differ, since a flatter band nearby can outweigh that state.", "The rest of the states lies in shells that aren't named, such as most elements' outer s, or in no orbital, as between the atoms. Most metals' empty p shells aren't projected on, so their neighbours' counts and shares take in part of that weight.", "The empty d shell of Ba is projected on for the shares, and not for the counts.", "The d shells of Ba and Pu are wide enough to take in part of the neighbours' states, so their weight in the filled states can be too high.", "These states are calculated without spin–orbit coupling, which would split Ba 5p.", "The remaining notes are on the crystal's structure and ground state.", "With spin–orbit coupling a gap in r²SCAN+U is usually too narrow, so it needn't be nearer the real one than the gap without.", "r²SCAN+U can choose the wrong magnetic order, or give one to a crystal that really has none."], "caution": "The crystal's structure or ground state is in some doubt; see the notes after the results.", "values": {"filled_shells": {"Ba 5p": {"electrons_per_atom": 5.9, "centre_eV": -12.01, "lower_mark_eV": -12.6, "upper_mark_eV": -11.4}, "Pu 6d": {"electrons_per_atom": 1.5, "centre_eV": -2.82, "lower_mark_eV": -3.2, "upper_mark_eV": -2.1}, "Pu 5f": {"electrons_per_atom": 4.8, "centre_eV": -1.16, "lower_mark_eV": -2.6, "upper_mark_eV": -0.1}, "O 2p": {"electrons_per_atom": 5.2, "centre_eV": -2.15, "lower_mark_eV": -3.0, "upper_mark_eV": -1.4}}, "shares_within_0.3_eV_of_the_valence_band_top_percent": {"Pu 5f": 66, "O 2p": 28, "Ba 5d": 3, "the rest": 3}, "shares_within_0.3_eV_of_the_conduction_band_bottom_percent": {"Pu 5f": 75, "Ba 5d": 13, "O 2p": 7, "the rest": 5}, "shares_of_the_highest_filled_state_percent": {"Pu 5f": 71, "O 2p": 27, "the rest": 2}, "shares_of_the_lowest_empty_state_percent": {"Pu 5f": 79, "Ba 5d": 15, "O 2p": 2, "the rest": 5}, "other_spins_edge_below_the_valence_band_top_eV": 1.11, "other_spins_edge_above_the_conduction_band_bottom_eV": 0.43, "top_and_bottom_have_opposite_spins": false}, "structure": {"cell": {"a": 10.903}, "sites": [["Ba", "24d", 0, 0.25, 0.25], ["Pu", "4a", 0, 0, 0], ["O", "8c", 0.25, 0.25, 0.25], ["O", "24e", 0.2081, 0, 0]], "relaxed_in": "r²SCAN+U (U = 1 eV on Pu)", "starting_structure": "a calculated one from the Alexandria database"}, "ground_state": {"method": "r²SCAN+U", "program": "dft", "energy_above_hull_meV_per_atom": 20, "magnetic_order": "ferromagnetic", "kind_of_order_is_decided_in_this_method": false}, "notes_on_the_results": {"notes": ["The highest energy at which Ba 5p holds most of the states is −11.51 eV, and the next band begins 8.05 eV above that.", "The remaining notes are on the crystal's structure and ground state.", "The ground state's moments on plutonium are the spins alone, without the orbital moments that spin–orbit coupling brings. The real moments on plutonium, and their order, may be quite different, or they may vanish.", "The magnetic order is undecided, since the lowest states are too close to rank with confidence. The spins lie 7.7 Å or more apart and hardly couple, so they would be paramagnetic at all but the lowest temperatures.", "The gap depends on the order: in r²SCAN+U and on the same k-points, another state, with opposed spins and no net moment, has a gap that is 0.07 eV wider.", "The electrons with a U may settle in several states, and this is the lowest that a search found in this cell."]}, "run_times": {"this_property": ["r²SCAN+U single point with density of states, 2 runs (15 atoms, 5×5×5 k-mesh, 10×10×10 k-mesh for the density of states, spin-polarised): 1.7 to 2.5 min each on 16 vCPUs (Intel Xeon).", "Of these, the runs added for the analysis of the shells (methods run: r²SCAN+U) used 28 vCPU-minutes.", "Of these, the runs added for the analysis of the band edges (methods run: r²SCAN+U) used 39 vCPU-minutes.", "A calculation may also rest on runs that weren't added for it."]}}